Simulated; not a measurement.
{"formula": "La2CoAuN", "space_group": "P4/mmm", "property": "magnetic moments under pressure", "method": {"name": "r²SCAN, from cells of slightly less and more volume with the shape and atoms relaxed, at 0 K", "program": "dft", "known_error": "In our tests of r²SCAN on three strongly magnetic metals, the net moment's fall with pressure was within 12% of the measured one in two of them, but three times too small in YFe₂, and in 29 crystals whose d ln m/d ln V was 1 or more, another meta-GGA found no magnetic order in half, and typically differed by a factor of two in the rest."}, "notes": ["The values leave out spin–orbit coupling.", "The remaining notes are on the crystal's structure and ground state.", "r²SCAN can give a metal moments that are too large, or that the real one lacks, and can choose the wrong order.", "r²SCAN puts the magnetic metals Cr, Fe and Co too low in energy beside many of their compounds, so this crystal's energy above the hull may be too high."], "structure": {"cell": {"a": 5.272, "c": 3.682}, "sites": [["La", "2e", 0, 0.5, 0.5], ["Co", "1a", 0, 0, 0], ["Au", "1c", 0.5, 0.5, 0], ["N", "1b", 0, 0, 0.5]], "relaxed_in": "r²SCAN", "starting_structure": "a calculated one from the Alexandria database"}, "values": {"log_moment_slope_with_log_volume": 1.16, "hydrostatic_bulk_modulus_GPa": 100}, "ground_state": {"method": "r²SCAN", "program": "dft", "energy_above_hull_meV_per_atom": 109, "magnetic_order": "antiferromagnetic"}, "notes_on_the_results": {"notes": ["With 2% less and more volume (steps of 0.02 in ln V), and the shape and atoms relaxed, in the same magnetic order, the pressure changes by +2.09 and −1.92 GPa, which is a bulk modulus of 100 GPa. Each 1% of volume changes a by 0.38% and c by 0.24%.", "The integral of the spin density's size, which is 0.49 μB per atom, changes by −2.35% when squeezed and by +2.27% when stretched, so d ln m/d ln V is 1.16."]}, "run_times": {"this_property": ["r²SCAN relaxation in a fixed cell, 6 runs (10 atoms, 420 k-points, spin-polarised, 1 step): 16 to 38 s each on 16 vCPUs, summing to 2.6 min."]}}